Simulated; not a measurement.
{"formula": "Ca2FeAlPO3", "space_group": "P4/nmm", "property": "vacancy", "of": {"defect": "O vacancy", "site": ["O", "4f", 0.75, 0.25, 0.2918], "charge": 0}, "method": {"name": "r²SCAN supercell, relaxed in a fixed cell", "program": "dft", "known_error": "In 25 pure metals the vacancy's energy was 0.3 eV from the measured one on average and up to 1.1 eV off, and O's in twelve oxides 0.8 eV and up to 1.9; no alloy or metallic compound was checked, and of magnetic compounds only two oxides, whose O vacancies were 0.3 and 0.9 eV too high."}, "notes": ["It is in an antiferromagnetic supercell of 128 atoms that repeats every 10.5 Å.", "In the compound the chemical potential of O is at most its element's, and wherever it is lower, the vacancy costs less by as much.", "An element's sites are numbered in the order in which the structure lists them.", "The remaining notes are on the crystal's structure and ground state.", "In square sheets of Fe in tetrahedra, r²SCAN gives moments that are too large, and often a gap. Real crystals with such sheets are mostly metals, with smaller moments or, as in FeSe and LiFeAs, no magnetic order.", "r²SCAN can give a metal moments that are too large, or that the real one lacks, and can choose the wrong order."], "caution": "Some of these results are doubtful; see the notes after them.", "structure": {"origin_choice": 2, "cell": {"a": 3.694, "c": 15.001}, "sites": [["Ca", "2c", 0.25, 0.25, 0.1929], ["Ca", "2c", 0.25, 0.25, 0.4169], ["Fe", "2a", 0.75, 0.25, 0], ["Al", "2c", 0.25, 0.25, 0.6869], ["P", "2c", 0.25, 0.25, 0.9121], ["O", "2c", 0.25, 0.25, 0.5673], ["O", "4f", 0.75, 0.25, 0.2918]], "relaxed_in": "r²SCAN", "starting_structure": "a calculated one from the Materials Cloud three-dimensional crystals database, as copied in the data set Massive Atomic Diversity"}, "values": {"formation_energy_with_its_atom_put_in_its_element_eV": 6.18, "the_same_with_no_atom_moved_eV": 6.62, "element_as": "O₂ molecules", "change_of_net_moment_muB": 0.1}, "ground_state": {"method": "r²SCAN", "program": "dft", "energy_above_hull_meV_per_atom": 0, "magnetic_order": "antiferromagnetic"}, "notes_on_the_results": {"notes": ["Of the sites that DFT relaxed, the cheapest is O2.", "Relaxing moves the nearest atoms: 2 Al by 0.21 Å outwards.", "The defect shifts the Fermi level of so small a cell, so the energy can lie 0.5 eV above a lone defect's.", "A learned potential (PET-OMat) gave DFT its first guess, and found no other low minimum by pushing the atoms around this vacancy. A further site was relaxed only with that potential, which puts O1 higher, though it can misrank them.", "The remaining notes are on the crystal's structure and ground state.", "In its magnetic order, a distortion strains the crystal by up to 0.3%, which is averaged out in the structure that is given."]}, "run_times": {"this_property": ["The learned potential PET-OMat, relaxations of a supercell with a vacancy (127 atoms, 2 defect positions): 2.3 min on 16 vCPUs (AMD EPYC).", "r²SCAN relaxation in a fixed cell, 2 runs (8 k-points, spin-polarised, 5 steps): 2.7 min (128 atoms) and 3.1 min (127 atoms) on 16 vCPUs (AMD EPYC).", "r²SCAN single point, 5 runs (spin-polarised): from 14 s (32 atoms, 32 k-points) to 6.8 min (127 atoms, 30 k-points) on 16 vCPUs (AMD EPYC), summing to 12 min.", "Together these used 5.3 vCPU-hours.", "Its runs, timed or not, include those on the perfect crystal, but not any shared ones behind its element's energy."]}}